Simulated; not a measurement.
{"formula": "Y2Ti2O7", "space_group": "Fd-3m", "property": "an insulator's quasiparticle gap, as photoemission measures it", "method": {"name": "G₀W₀, starting from the crystal as relaxed in r²SCAN", "program": "dft", "settings": {"start": "HSE06"}, "as_run": ["G₀W₀ from HSE06, by the DFT code, on the structure that r²SCAN relaxed in the DFT code, with the screening's full dependence on frequency and without spin–orbit coupling or phonons."], "by_quantity": ["band gap, least direct gap: G₀W₀ from HSE06"], "in_general": "One step of many-body perturbation theory corrects a starting functional's band edges for screened exchange and correlation. Excitons, phonons and spin–orbit coupling, which usually lower absorption edges, are left out. Started from r²SCAN it averaged 0.1 eV above 24 simple solids' measured gaps, and started from HSE06 0.3, scattering by 0.2. Those tests extrapolated the basis, where this calculation takes the DFT code's correction for it, and their errors needn't hold where compact d or f levels form a band edge. The DFT code calculates the quasiparticle levels. Our own scripts extrapolate them in k-points, apply the DFT code's correction for the incomplete basis, interpolate the corrections onto the crystal's denser bands, and for heavy atoms may estimate spin–orbit coupling from its effect in r²SCAN."}, "notes": ["G₀W₀ from HSE06, by the DFT code, on the structure that r²SCAN relaxed in the DFT code, with the screening's full dependence on frequency and without spin–orbit coupling or phonons."], "caution": "Some of these results are doubtful; see the notes after them.", "values": {"band_gap_by_G₀W₀_from_HSE06_in_eV": 4.95, "least_direct_gap_by_G₀W₀_from_HSE06_in_eV": 5.05, "excess_of_the_least_direct_gap_over_the_band_gap_by_G₀W₀_from_HSE06_in_eV": 0.1}, "structure": {"origin_choice": 2, "cell": {"a": 10.095}, "sites": [["Y", "16c", 0, 0, 0], ["Ti", "16d", 0.5, 0.5, 0.5], ["O", "8a", 0.125, 0.125, 0.125], ["O", "48f", 0.4204, 0.125, 0.125]], "relaxed_in": "r²SCAN", "starting_structure": "a measured one from the Crystallography Open Database"}, "notes_on_the_results": {"notes": ["Band gap by G₀W₀: 4.95 eV, indirect, from X to Γ. The least direct gap is 5.05 eV, at Γ.", "In HSE06, G₀W₀'s two edge states lie 4.49 eV apart. The quasiparticles' weights Z are 0.77 at the top and 0.77 at the bottom.", "Convergence: 27 k-points, with the screening and the empty bands cut off at 100 eV, give an unconverged 5.04 eV between the final edge states. Extrapolating the mesh, from 8 and 27 points, changes that by −0.01 eV. The DFT code's own correction for the incomplete basis, taken from two further runs on that finer mesh, one without it and one with it and with the program's own choice of bands and screening cutoff, changes those states' separation by −0.07 eV. An edge lies between the mesh's points, where the correction is interpolated. The numerical error is about ±0.25 eV, mostly from the basis. That error's share from the basis isn't measured for this crystal, but is taken as 40% of the correction, and at least 0.25 eV.", "The compact d levels of Ti converge very slowly with the basis in GW, so where they form a band edge, the gap rests on the DFT code's correction for that basis, and may be off by a few tenths of an eV. But its accuracy isn't established for Ti, where the error may be larger. Spin–orbit coupling changes r²SCAN's gap by under 0.02 eV."], "on_the_method": {"caveats": ["The compact d levels of Ti converge very slowly with the basis in GW, so where they form a band edge, the gap rests on the DFT code's correction for that basis, and may be off by a few tenths of an eV. But its accuracy isn't established for Ti, where the error may be larger.", "An edge lies between the mesh's points, where the correction is interpolated. The numerical error is about ±0.25 eV, mostly from the basis. That error's share from the basis isn't measured for this crystal, but is taken as 40% of the correction, and at least 0.25 eV."], "uncertainty_of_the_calculation": {"band gap": "0.25 eV"}}}, "run_times": {"this_calculation": ["G₀W₀@HSE06 quasiparticle energies with their ground state (22 atoms, 2×2×2 k-mesh, 672 bands, 100 eV screening cutoff): 11 min on 4 vCPUs (AMD EPYC).", "G₀W₀@HSE06 quasiparticle energies with their ground state (22 atoms, 3×3×3 k-mesh, 672 bands, 100 eV screening cutoff): 4.3 min on 16 vCPUs (AMD EPYC).", "G₀W₀@HSE06 quasiparticle energies without the basis correction, with their ground state (22 atoms, 3×3×3 k-mesh, 672 bands, 100 eV screening cutoff): 86 s on 4 vCPUs (Intel Xeon).", "G₀W₀@HSE06 quasiparticle energies with the basis correction, with their ground state (22 atoms, 3×3×3 k-mesh, 502 bands, 100 eV screening cutoff): 85 s on 4 vCPUs (Intel Xeon).", "r²SCAN single point with band energies (22 atoms, 4×4×4 k-mesh, bands at 3 k-points): 8 s on 4 vCPUs (AMD EPYC).", "r²SCAN+SOC single point with band energies (22 atoms, 4×4×4 k-mesh, with a search for the band edges over many further k-points): 62 s on 16 vCPUs (AMD EPYC).", "Together these used 2.4 vCPU-hours."]}}